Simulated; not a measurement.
{"formula": "KV2O4(IO3)3", "space_group": "Ima2", "property": "relaxed structure and ground state", "method": {"name": "r²SCAN", "program": "VASP 6.6.1", "in_general": "The crystal is relaxed with density functional theory in VASP, a plane-wave PAW code, using r²SCAN, a meta-GGA functional, with spin. DFT starts from a learned potential's guess (PET-MAD or PET-OMat) where that lies near the starting structure, and from the starting structure too where the guess goes far. A few collinear magnetic orders are tried wherever a moment survives, and the relaxation keeps the starting symmetry unless such an order lowers it. All this is at 0 K, for perfectly ordered crystals, without zero-point energy, spin–orbit coupling, a Hubbard U or long-range dispersion forces. VASP gives the energies, forces and stresses, and our own optimiser moves the atoms and the cell, with the stress corrected for the finite cutoff."}, "structure": {"cell": {"a": 13.795, "b": 10.26, "c": 8.103}, "sites": [["K", "4b", 0.25, 0.107, 0.0051], ["V", "8c", 0.1289, 0.017, 0.4598], ["I", "4b", 0.25, 0.7194, 0.2145], ["I", "8c", 0.0114, 0.2456, 0.2275], ["O", "4a", 0, 0, 0.505], ["O", "4b", 0.25, 0.5189, 0.8797], ["O", "4b", 0.25, 0.6519, 0.4173], ["O", "8c", 0.0413, 0.1584, 0.9034], ["O", "8c", 0.1001, 0.11, 0.2557], ["O", "8c", 0.097, 0.6603, 0.7995], ["O", "8c", 0.15, 0.6176, 0.1313], ["O", "8c", 0.153, 0.1411, 0.5746]], "relaxed_in": "r²SCAN", "starting_structure": "a measured one from the Crystallography Open Database", "before_relaxation": {"space_group": "Ima2", "cell": {"a": 14.136, "b": 10.201, "c": 8.064}, "sites": [["K", "4b", 0.25, 0.1102, 0], ["V", "8c", 0.1285, 0.0163, 0.4576], ["I", "4b", 0.25, 0.7178, 0.2138], ["I", "8c", 0.0088, 0.2446, 0.2306], ["O", "4a", 0, 0, 0.5167], ["O", "4b", 0.25, 0.5158, 0.8722], ["O", "4b", 0.25, 0.6489, 0.4195], ["O", "8c", 0.0384, 0.1574, 0.9034], ["O", "8c", 0.0968, 0.111, 0.2551], ["O", "8c", 0.0973, 0.6564, 0.8021], ["O", "8c", 0.1522, 0.6196, 0.1287], ["O", "8c", 0.1542, 0.1411, 0.5747]]}}, "values": {"volume_Å3_per_atom": 15.09, "density_g_per_cm3": 4.23, "formation_energy_eV_per_atom": -1.293, "cohesive_energy_eV_per_atom": 3.94, "band_gap_eV": 1.86, "least_direct_gap_eV": 1.86, "magnetic_order": "none"}, "measured": ["Measured at an unlisted temperature: a = 14.136 Å, b = 10.201 Å and c = 8.064 Å (Sun et al., Journal of the American Chemical Society, 2011; COD 4105915). The relaxed volume is 1.4% smaller. In the measured cell, the relaxed fractional coordinates put every atom within 0.10 Å of its measured place."], "notes_on_the_results": {"notes": ["Relaxed KV₂O₄(IO₃)₃: space group Ima2, 38 atoms in the primitive cell, 15.09 Å³ per atom, 4.23 g/cm³", "Neighbours: K has 8 O at 2.75 to 3.30 Å [2 more O at 3.75 Å]. V has 6 O (1 at 1.61, 4 at 1.82 to 1.98 and 1 at 2.28 Å) [VO₆ octahedron, uneven bonds, angles 79 to 100°]. I1 and I2 have 3 O at 1.78 to 1.87 Å [IO₃ trigonal pyramid]. O1 has 2 V at 1.82 Å (157° apart). O2 has 2 V at 1.83 Å (132° apart) and 1 K at 3.30 Å. O3 and O4 have 1 I at 1.78 Å and 1 K at 2.75 to 3.04 Å. O5 has 1 I at 1.87 Å, 1 V at 1.95 Å (I–O–V 127°) and 1 K at 2.90 Å. O6 has 1 I at 1.83 Å and 1 V at 2.28 Å (I–O–V 136°). O7 has 1 I at 1.86 Å and 1 V at 1.98 Å (I–O–V 139°). O8 has 1 V at 1.61 Å and 1 K at 2.96 Å. The shortest V–V distance is 3.34 Å.", "Formation energy: −1.293 eV per atom, from bcc K (space group Im-3m), bcc V (space group Im-3m), solid I₂ (space group Cmce) and O₂ molecules.", "Magnetism: no moments survive from a start with parallel spins.", "Band gap (r²SCAN): 1.86 eV, direct, at the zone-boundary point k = (1, 0, 0). Here k is in the reciprocal axes of the conventional cell."]}, "run_times": {"this_calculation": ["The learned potential PET-OMat, first guess at the structure, which DFT may not use (38 atoms): 9 s on 4 vCPUs (Intel Xeon).", "VASP, r²SCAN single point (38 atoms, 16 k-points, spin-polarised, light settings): 36 min on 4 vCPUs (AMD EPYC).", "VASP, r²SCAN single point (38 atoms, 45 k-points): 7.2 min on 16 vCPUs (Intel Xeon).", "The learned potential PET-OMat, finite-difference Hessian to precondition DFT's relaxation (38 atoms): 23 s on 4 vCPUs (Intel Xeon).", "VASP, r²SCAN relaxation (38 atoms, 16 k-points, 7 steps): 28 min on 16 vCPUs (Intel Xeon).", "VASP, r²SCAN single point with band energies (38 atoms, 3×3×3 k-mesh, bands at 52 k-points): 24 min on 16 vCPUs (Intel Xeon).", "Together these used 18 vCPU-hours."]}}